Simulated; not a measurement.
{"formula": "BaCaCo2F8", "space_group": "P-1", "property": "lattice thermal conductivity", "of": {"temperature_K": 300}, "method": {"name": "the phonons' Boltzmann equation with three-phonon, four-phonon and isotope scattering but none by spins, and wave-like tunnelling between branches, on forces from r²SCAN+U", "program": "The DFT code, phono3py 4.13 and FourPhonon 1.3, with our own scripts for the force constants", "known_error": "In our tests near 300 K, some in PBEsol, crystals that were too anharmonic for this method or had imaginary modes came out at 0.3 to 4 times the measured value."}, "notes": ["The crystal is taken as perfectly ordered, and any mixing of its elements on one kind of site, as in a solid solution, would usually lower the conductivity, and greatly if their masses differ widely.", "The forces are those of the antiferromagnetic state that was calculated, at 0 K. Heat that the spins carry is left out, and so is their scattering of phonons. That scattering would lower the lattice's part, above all where the spins are disordered. In our test at 300 K, MnF₂, MnO and MnTe, and NiO and Fe₂O₃ with a U, came out at 0.7 to 1.4 times their measured conductivities, but Cr₂O₃ at 3.4 times.", "An element's sites are numbered in the order in which the structure lists them.", "Wavevectors q are in the reciprocal axes of the conventional cell.", "The remaining notes are on the crystal's structure and ground state.", "In our tests on five chlorides and bromides, the gap in r²SCAN with a U was up to 1.5 eV too narrow. We have tested no fluoride, whose gap may be several eV too narrow.", "r²SCAN+U can choose the wrong magnetic order, or give one to a crystal that really has none."], "caution": "Some of these results are doubtful; see the notes after them.", "values": {"conductivity_W_per_m_K": null}, "structure": {"cell": {"a": 4.018, "b": 5.278, "c": 8.448, "alpha": 84.27, "beta": 89.78, "gamma": 82.49}, "sites": [["Ba", "1a", 0, 0, 0], ["Ca", "1b", 0, 0, 0.5], ["Co", "2i", 0.4321, 0.4559, 0.6911], ["F", "2i", 0.0641, 0.701, 0.3106], ["F", "2i", 0.121, 0.7631, 0.7399], ["F", "2i", 0.4461, 0.2611, 0.4898], ["F", "2i", 0.447, 0.2822, 0.9082]], "relaxed_in": "r²SCAN+U (U = 2.3 eV on Co)", "starting_structure": "a calculated one from the Alexandria database"}, "ground_state": {"method": "r²SCAN+U", "program": "dft", "energy_above_hull_meV_per_atom": 82, "magnetic_order": "antiferromagnetic"}, "notes_on_the_results": {"notes": ["The conductivity isn't settled, since at 300 K the calculated widths of its phonons are on average 10.2% of their frequencies, and we trust this perturbation theory only up to 8%. The fitted force constants give no imaginary phonon.", "The solution itself came to 1.30 W/(m K), as a mean over directions. That and the figures below may be far off, and count as no values. In our tests, crystals that were too anharmonic mostly came out at 0.4 to 0.9 times their measured conductivities, but CuI at 4 times. The force constants were fitted to the forces in 70 randomly displaced supercells, with Born charges found by perturbation theory with PBEsol+U, on the crystal as relaxed in that, with a U of 3.32 eV on Co.", "By direction, the solution came to 1.22 W/(m K) along a, 1.28 along b and 1.32 along c, and its principal values are 1.03, 1.27 and 1.60. The lowest lies 42° from b.", "The heat capacity is 2.48 MJ/(m³ K). In displacements as large as classical thermal motion's, the cubic forces are 23% of the harmonic ones. The strongest bonds set that figure, which says little of a loosely held atom. Over all the modes, most of which carry little heat, the phonons' widths are on average 10.2% of their frequencies. Four-phonon collisions make 16% of the scattering of those that carry the heat.", "Half of the heat is carried by phonons below 41 cm⁻¹, and nine tenths below 251, in a spectrum that reaches 484. Half is carried by free paths of over 9.2 nm, in modes that hold 0.44% of the heat capacity. Half is carried by phonons that are faster than 2.4 km/s, and half by those that live longer than 3.7 ps. These medians follow whichever modes still carry the heat, so more scattering can raise them.", "By frequency, in steps of 50 cm⁻¹ from zero, the shares of the heat are 61, 16, 6, 4, 2, 3 and 3%, with 4% above 350. By branch, counted from the lowest at each wavevector, the first 6 carry 19, 32, 19, 3, 3 and 2%, and the other 30 together 22%.", "These are the 8 modes with the largest shares of the heat on this mesh of 819 wavevectors, each with its number of equivalent wavevectors, its frequency, speed and lifetime, and their joint share: branch 2 at q = (0, 0, 1/7), ×2, 17 cm⁻¹, 3.4 km/s, 37 ps, 4.7%; branch 3 at q = (0, 1/9, 0), ×2, 36 cm⁻¹, 4.8 km/s, 13 ps, 4.3%; branch 2 at q = (1/13, 0, 0), ×2, 20 cm⁻¹, 3.2 km/s, 26 ps, 3.6%; branch 1 at q = (0, 0, 1/7), ×2, 15 cm⁻¹, 2.6 km/s, 46 ps, 3.4%; branch 1 at q = (0, 1/9, 0), ×2, 16 cm⁻¹, 2.4 km/s, 24 ps, 2.0%; branch 2 at q = (0, 1/9, 0), ×2, 19 cm⁻¹, 2.7 km/s, 16 ps, 1.7%; branch 2 at q = (0, 1/9, −1/7), ×2, 28 cm⁻¹, 3.0 km/s, 17 ps, 1.7%; branch 3 at q = (0, 0, 1/7), ×2, 26 cm⁻¹, 4.5 km/s, 7.2 ps, 1.6%. The modes nearest Γ also stand for the longer waves that the mesh misses, so their shares, and those of the lowest frequencies, depend on the mesh. The four-phonon rates are sampled at random, so the lifetime and share of a mode that is scattered mostly that way can be far off.", "It would be 12% higher without four-phonon scattering, the same with one isotope of each element, and the same by relaxation times. Tunnelling between modes gives 39% of it, or 0.51 W/(m K), which is left out of the shares of the heat above. Our own correction for the longest sound waves, which phono3py's mesh samples poorly, gives 10% of the conductivity. In grains of 100 nm, whose walls scatter every phonon, it is 1.15 W/(m K), or 88% as much. That includes 0.51 W/(m K) of tunnelling, which was calculated again with the walls' scattering added to the modes' widths. Of the heat in those grains, tunnelling aside, half is carried below 49 cm⁻¹ and nine tenths below 280, and the lowest three branches carry 64%. Tunnelling isn't calculated again for the mean values without four-phonon scattering and with one isotope of each element, but is held at 0.51 W/(m K).", "By the fitted force constants, the lowest optical mode at Γ is 66 cm⁻¹, with 63% of its kinetic energy on F (35% on F4 and 13% on F1) and 29% on Ba; and the lowest mode of the waves that double the cell, at q = (1/2, 0, 0), is 17 cm⁻¹, with 60% of its kinetic energy on Ba, 24% on F and 14% on Co. Under 40 cm⁻¹ the fit can be off by tens of cm⁻¹, and can hide a weak instability. A mode can be low because its atoms are heavy, so these shares needn't show which atom is held most loosely.", "At 300 K its phonons are strongly damped. Heat then also shifts their frequencies, which is left out, and can change the value by a third or more.", "A separate calculation of its harmonic spectrum, by frozen waves, found no imaginary mode at its own wavevectors."]}, "run_times": {"this_property": ["Drawing of randomly displaced supercells: 2 s on 4 vCPUs (AMD EPYC).", "r²SCAN+U single point, 74 runs (spin-polarised): from 38 s (96 atoms, 2 k-points) to 3.6 min (120 atoms, 6 k-points) on 16 vCPUs, summing to 1.9 h.", "PBEsol+U single point, 3 runs (24 atoms, spin-polarised): from 14 s (32 k-points) to 45 s (120 k-points) on 16 vCPUs (Intel Xeon), summing to 75 s.", "PBEsol+U single point, 2 runs (24 atoms, 18 k-points, spin-polarised, light settings): 15 to 18 s each on 4 vCPUs (Intel Xeon).", "PBEsol+U search for the lowest filling of the orbitals, 2 runs (24 atoms, 8 k-points, spin-polarised, light settings): 28 to 90 s each on 4 vCPUs (Intel Xeon).", "PBEsol+U relaxation (24 atoms, 32 k-points, spin-polarised, 5 steps): 19 s on 16 vCPUs (Intel Xeon).", "PBEsol+U single point with band energies, 2 runs (24 atoms, 120 k-points, spin-polarised): 48 s (bands at 44 k-points) and 87 s (bands at 113 k-points) on 16 vCPUs (Intel Xeon).", "PBEsol+U DFPT permittivity and Born charges with their ground state (24 atoms, 36 k-points, spin-polarised): 10 min on 16 vCPUs (Intel Xeon).", "phono3py and FourPhonon, phonon Boltzmann transport with three-phonon scattering and randomly sampled four-phonon processes, after a fit of force constants to given forces (12 atoms, 819 three-phonon q-points): 8.8 min on 16 vCPUs (Intel Xeon).", "Together these used 37 vCPU-hours."]}}